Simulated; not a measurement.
{"formula": "Sr2LaY", "space_group": "P4mm", "property": "relaxed structure and formation energy", "method": {"name": "r²SCAN", "program": "dft", "known_error": "On alloys and other crystals with few anions or none in our tests, it missed measured formation enthalpies by 0.05 eV per atom and volumes by 1.5% on average. Its competing phases and elements may have used any of our builds. Put on one zero, their energies agreed within 0.13 meV per atom in nine of ten, but about one magnetic run in fifty ended in another state."}, "notes": ["A learned potential took the relaxation's first steps, and DFT finished it. No distortion of lower symmetry was looked for, except any that an order of spins or orbitals brings, so the crystal may be unstable against one.", "The hull is built from a list of measured and predicted phases of these elements, in the same method. Most of those were relaxed by a learned potential and then loosely by DFT, which in a few left the potential's cell as it was.", "In our tests the cohesive energies of 22 transition metals missed by 0.4 eV per atom on average, and a compound carries its elements' errors in proportion.", "The states at the Fermi level are averaged over about 0.1 eV.", "A label such as Sr1 counts that element's sites, in the structure's order.", "Our list of phases has no other structure of this formula, so none was compared.", "r²SCAN can give a metal moments that are too large, or that the real one lacks, and can choose the wrong order."], "structure": {"cell": {"a": 3.916, "c": 11.718}, "sites": [["Sr", "1a", 0, 0, 0], ["Sr", "1b", 0.5, 0.5, 0.2942], ["La", "1a", 0, 0, 0.5511], ["Y", "1b", 0.5, 0.5, 0.7512]], "relaxed_in": "r²SCAN", "before_relaxation": {"source": "a calculated one from the Alexandria database", "space_group": "P4mm", "cell": {"a": 3.934, "c": 11.14}, "sites": [["Sr", "1a", 0, 0, 0], ["Sr", "1b", 0.5, 0.5, 0.2932], ["La", "1a", 0, 0, 0.554], ["Y", "1b", 0.5, 0.5, 0.7538]]}}, "values": {"formation_energy_eV_per_atom": 0.099, "energy_above_hull_meV_per_atom": 99, "cohesive_energy_eV_per_atom": 2.81, "band_gap_eV": 0.0, "states_at_fermi_level_per_eV_per_atom": 0.74, "unenhanced_sommerfeld_coefficient_mJ_per_K2_per_mol_of_atoms": 1.74, "density_g_per_cm3": 3.72, "volume_Å3_per_atom": 44.92, "magnetic_order": "ferromagnetic", "kind_of_order_is_decided_in_this_method": true, "net_moment_μB_per_formula_unit": 0.61, "dimensions_of_bonding": 3, "is_polar": true, "nearest_neighbours_Å": {"La–Y": 3.63, "Sr–Sr": 3.92}, "neighbours": {"Sr1": "8 Sr (4 at 3.92 and 4 at 4.42 Å) and 4 Y at 4.02 Å [cuboctahedron]", "Sr2": "8 Sr (4 at 3.92 and 4 at 4.42 Å) and 4 La at 4.09 Å [cuboctahedron]", "La": "4 Y at 3.63 Å, 4 La at 3.92 Å and 4 Sr at 4.09 Å [cuboctahedron]", "Y": "4 La at 3.63 Å, 4 Y at 3.92 Å and 4 Sr at 4.02 Å [cuboctahedron]"}, "lowest_mixture_of_other_formulas": [{"formula": "Sr", "share_of_atoms": 0.5}, {"formula": "La", "share_of_atoms": 0.25}, {"formula": "Y", "share_of_atoms": 0.25}], "energy_above_that_mixture_meV_per_atom": 99}, "notes_on_the_results": {"notes": ["The formation energy is relative to fcc Sr (ferromagnetic in r²SCAN, unlike the real metal; the moments lower that metal by about 8 meV per Sr atom), double hcp La and hcp Y (ferromagnetic in r²SCAN, unlike the real metal; the moments lower that metal by about 40 meV per Y atom)."]}, "run_times": {"relaxation_and_ground_state": ["The learned potential PET-MAD, first guess at the structure, which DFT may not use (4 atoms): 11 s on 4 vCPUs (Intel Xeon).", "r²SCAN single point, 10 runs: from 18 s (4 atoms, 256 k-points, light settings) to 2.9 min (8 atoms, 128 k-points, spin-polarised, light settings) on 4 vCPUs, summing to 9.4 min.", "r²SCAN single point (16 atoms, 98 k-points, spin-polarised, light settings): 24 s on 16 vCPUs (AMD EPYC).", "r²SCAN relaxation (4 atoms, 256 k-points, spin-polarised, 6 steps): 71 s on 4 vCPUs (AMD EPYC).", "r²SCAN relaxation, 6 runs (spin-polarised): from 31 s (8 atoms, 98 k-points, 7 steps) to 2.2 min (16 atoms, 98 k-points, 6 steps) on 16 vCPUs, summing to 7.5 min.", "r²SCAN single point with band energies (4 atoms, 1,152 k-points, bands at 126 k-points, spin-polarised): 30 s on 16 vCPUs (AMD EPYC).", "Together these used 3.0 vCPU-hours."]}}